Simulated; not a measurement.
{"formula": "AlVF6", "space_group": "R-3", "property": "band gap", "method": {"name": "HSE06, without phonons or spin–orbit coupling", "program": "dft", "known_error": "In our tests on 44 magnetic insulators of 3d metals, HSE06 missed the measured gap, mostly an edge of absorption, by 0.7 eV on average, and was usually too wide."}, "notes": ["The least direct gap is taken within one spin.", "Excitations within a partly filled d shell can absorb light far below this gap.", "Coordinates of k are in the reciprocal axes of the conventional cell.", "The remaining notes are on the crystal's structure and ground state.", "r²SCAN+U can choose the wrong magnetic order, or give one to a crystal that really has none."], "caution": "The crystal's structure or ground state is in some doubt; see the notes after the results.", "structure": {"cell": {"a": 4.979, "c": 12.985}, "sites": [["Al", "3a", 0, 0, 0], ["V", "3b", 0, 0, 0.5], ["F", "18f", 0.0134, 0.4019, 0.7468]], "relaxed_in": "r²SCAN+U (U = 1 eV on V)", "starting_structure": "a calculated one from the Alexandria database"}, "values": {"band_gap_eV": 3.72, "gap_type": "indirect", "valence_top_at": "zone-boundary point k = (0, 0.5, 1)", "conduction_bottom_at": "Γ", "least_direct_gap_eV": 3.79, "least_direct_gap_at": "zone-boundary point k = (0, 0.5, 1)", "sizes_of_the_largest_moments_within_atomic_spheres_μB": {"V": 1.56}}, "ground_state": {"method": "r²SCAN+U", "program": "dft", "energy_above_hull_meV_per_atom": 5, "band_gap_eV": 1.85, "magnetic_order": "ferromagnetic", "kind_of_order_is_decided_in_this_method": false}, "notes_on_the_results": {"notes": ["Both edges belong to the majority spin.", "The remaining notes are on the crystal's structure and ground state.", "The magnetic order is undecided, since the lowest states are too close to rank with confidence.", "The gap depends on the order: in r²SCAN+U and on the same k-points, another state, with opposed spins and no net moment, has a gap that is 0.05 eV wider."]}, "run_times": {"this_property": ["HSE06 single point with band energies (8 atoms, 98 k-points, bands at 2 k-points, spin-polarised): 14 s on 16 vCPUs (AMD EPYC)."]}}